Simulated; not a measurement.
{"formula": "BaLaIn", "space_group": "P4/nmm", "property": "orbital make-up of the electronic states", "method": {"name": "r²SCAN, with Löwdin's projections of the states", "program": "our DFT code", "known_error": "In our tests on 61 crystals, our DFT code and VASP agreed within 0.05 eV on a centre and 1 point on a share nine times in ten, but another choice of orbitals often changes a share by 10 to 60% of itself, and typically moves a centre by 0.1 eV, or by 0.3 for an early metal's d and 0.7 for a metal's p."}, "notes": ["Our DFT code projects the states on free atoms' orbitals, made orthogonal by Löwdin's method, and our own script averages over energy, so counts and shares are approximate.", "A shell's centre is the mean energy of the middle 80% of its filled states, over all its element's atoms, and its marks are the means around their 10% and 90% points. Its count includes its share of the bonds, so a formally empty shell has one too.", "Energies are from the Fermi level, and states are counted down to −12 eV, or −17 for Ba 5p, La 5d, In 5s and In 5p. A shell may have gaps between its marks, so its centre is a mean and needn't be a level. Weight in a distant band can pull a mark far out, and the centre too.", "Densities of states are of both spins, and are converged to about 5%, except beside narrow peaks and in dips. Those at the Fermi level are averaged over about 0.1 eV, so beside a steep edge they take in its tail.", "The rest of the states lies in shells that aren't named, such as most elements' outer s, or in no orbital, as between the atoms. Most metals' empty p shells aren't projected on, so their neighbours' counts and shares take in part of that weight.", "The empty d shell of Ba is projected on for the shares, and not for the counts.", "The d shells of Ba and La are wide enough to take in part of the neighbours' states, so their weight in the filled states and at the Fermi level can be too high.", "The f shell of La is empty in the free atom, so its count is mixed in from other states, and its weight in the filled states and at the Fermi level depends much on the projection.", "These states are calculated without spin–orbit coupling, which would split Ba 5p and In 5p."], "caution": "The crystal's structure or ground state is in some doubt; see the notes after the results.", "structure": {"origin_choice": 2, "cell": {"a": 5.358, "c": 8.618}, "sites": [["Ba", "2c", 0.25, 0.25, 0.3641], ["La", "2a", 0.75, 0.25, 0], ["In", "2c", 0.25, 0.25, 0.7708]], "relaxed_in": "r²SCAN", "starting_structure": "a calculated one from the Alexandria database"}, "values": {"filled_shells": {"Ba 5p": {"electrons_per_atom": 5.9, "centre_eV": -14.33, "lower_mark_eV": -14.5, "upper_mark_eV": -14.1}, "La 5d": {"electrons_per_atom": 2.2, "centre_eV": -1.23, "lower_mark_eV": -4.3, "upper_mark_eV": -0.3}, "La 4f": {"electrons_per_atom": 0.1, "centre_eV": -0.61, "lower_mark_eV": -2.4, "upper_mark_eV": -0.2}, "In 5s": {"electrons_per_atom": 1.4, "centre_eV": -5.02, "lower_mark_eV": -5.4, "upper_mark_eV": -4.4}, "In 5p": {"electrons_per_atom": 2.8, "centre_eV": -0.9, "lower_mark_eV": -1.8, "upper_mark_eV": -0.3}}, "states_at_the_fermi_level_per_eV_per_atom": 0.51, "mean_states_per_eV_per_atom_in_ranges_from_the_fermi_level": {"−1.5 to 0 eV": 1.0, "−0.3 to 0 eV": 0.66, "0 to 0.3 eV": 0.66, "0 to 1.5 eV": 1.2}, "shares_at_the_fermi_level_percent": {"La 5d": 46, "In 5p": 25, "Ba 5d": 19, "La 4f": 4, "In 5s": 1, "the rest": 6}, "states_at_the_fermi_level_per_eV_per_atom_of_its_element": {"Ba 5d": 0.29, "La 5d": 0.69, "La 4f": 0.057, "In 5s": 0.009, "In 5p": 0.38}}, "ground_state": {"method": "r²SCAN", "program": "our DFT code", "energy_above_hull_meV_per_atom": 21, "magnetic_order": "ferromagnetic", "kind_of_order_is_decided_in_this_method": false}, "notes_on_the_results": {"notes": ["Within 1.5 eV of the Fermi level the density of states, per eV and atom and averaged over about 0.1 eV, is highest (1.77) at the upper end of that range. Within 1.5 eV of the Fermi level it is lowest (0.47) at −1.25 eV.", "The remaining notes are on the crystal's structure and ground state.", "The magnetic order is undecided, since the lowest states are too close to rank with confidence. DFT often gives a metal weak moments that the real one lacks, so this one's may not be real."]}, "run_times": {"this_property": ["Our DFT code, r²SCAN single point with density of states, 6 runs (6 atoms, 1,152-point k-mesh for the density of states, spin-polarised): from 30 s (196 k-points) to 83 s (700 k-points) on 16 vCPUs (AMD EPYC), summing to 4.6 min.", "Of these, the runs added for the analysis of the shells (methods run: r²SCAN) used 36 vCPU-minutes.", "Of these, the runs added for the analysis of the Fermi level (methods run: r²SCAN) used 38 vCPU-minutes.", "A calculation may also rest on runs that weren't added for it."]}}